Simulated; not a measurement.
{"formula": "Ba2GeAs2", "space_group": "P2_1/c", "property": "band gap under pressure", "method": {"name": "r²SCAN+rVV10, from cells of slightly less and more volume with the shape and atoms relaxed, at 0 K", "program": "dft", "known_error": "In our tests of r²SCAN on nine mostly stiff crystals without moments, the gap's dE/d ln V was on average 1.0 eV from the measured one and its dE/dP 7 meV per GPa, though a soft crystal's error per GPa can be many times that."}, "caution": "Some of these results are doubtful; see the notes after them.", "values": {"gap_slope_with_pressure_meV_per_GPa": -4.7, "gap_slope_with_log_volume_eV": 0.18, "least_direct_gap_slope_with_log_volume_eV": 0.29, "hydrostatic_bulk_modulus_GPa": 38.9}, "structure": {"cell": {"a": 8.743, "b": 9.69, "c": 7.662, "beta": 106.04}, "sites": [["Ba", "4e", 0.0034, 0.1418, 0.2577], ["Ba", "4e", 0.4824, 0.6625, 0.1022], ["Ge", "4e", 0.3604, 0.0318, 0.9756], ["As", "4e", 0.2363, 0.6003, 0.6637], ["As", "4e", 0.2436, 0.099, 0.6671]], "relaxed_in": "r²SCAN+rVV10", "starting_structure": "a calculated one from the Materials Project"}, "ground_state": {"method": "r²SCAN+rVV10", "program": "dft", "energy_above_hull_meV_per_atom": 0, "band_gap_eV": 0.68, "magnetic_order": "none"}, "notes_on_the_results": {"notes": ["With 2% less and more volume (steps of 0.02 in ln V), and the shape and atoms relaxed, the pressure changes by +0.82 and −0.74 GPa, which is a bulk modulus of 38.9 GPa. Each 1% of volume changes a by 0.35%, b by 0.34% and c by 0.33%, and the angles too.", "The r²SCAN+rVV10 gap changes by −4 meV when squeezed and by +3 meV when stretched, so dE/d ln V is 0.18 eV and dE/dP is −4.7 meV per GPa.", "The least direct gap changes by −6 meV when squeezed and by +5 meV when stretched, so its dE/d ln V is 0.29 eV and its dE/dP is −7.4 meV per GPa.", "A slope of under 1 eV in the volume is within the method's error, so even its sign is unsure.", "The remaining notes are on the crystal's structure and ground state.", "At its size, the gap in r²SCAN+rVV10 is typically 20 to 40% too narrow, by our tests, and can be under half the real one."]}, "run_times": {"this_property": ["r²SCAN+rVV10 relaxation in a fixed cell, 7 runs (20 atoms, 72 k-points): from 22 s (1 step) to 56 s (5 steps) on 16 vCPUs (AMD EPYC), summing to 4.5 min.", "r²SCAN+rVV10 single point with band energies, 3 runs (20 atoms, 40 k-points, bands at 59 k-points): 20 to 36 s each on 16 vCPUs (AMD EPYC), summing to 82 s.", "Together these used 94 vCPU-minutes."]}}